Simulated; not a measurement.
{"material": "amorphous Ho₀.₇Ti₀.₃O₁.₂N₀.₃ on GaN", "family": "amorphous insulators on GaN and silicon carbide", "design": {"channel": "GaN", "host": "Ho", "guest": "Ti", "share": 0.3, "nitrogen": 0.2}, "what": "one periodic stack of amorphous Ho₀.₇Ti₀.₃O₁.₂N₀.₃ and GaN(0001), with two interfaces", "formula": "Ga120Ho30Ti13H18N134O59", "method": "Quenched from the melt with the learned potential PET-MAD, and partly relaxed in r²SCAN (our DFT code) with the channel's inner planes held. The barriers use this stack's line-up, HSE06 edges for the channel, and dielectric-dependent PBE0 edges for the vibrating glass. The channel is two mirrored halves, whose backs are capped with hydrogen and face each other across a gap.", "check_against_measurements": {"summary": "Barriers for holes were compared with 18 photoemission values from three groups, mostly of simple oxides on GaN. A change of insulator within one group's values was 0.63 eV off, against 1.03 eV for predicting no change, but among the metal oxides alone it was hardly better than predicting no change. Barriers for electrons failed the same check (1.6 eV off, no better than no change), and oxynitrides, the interface's own dipole and the other properties are unchecked.", "properties": {"barrier for holes": {"bar": "missed, with an error in a change of 0.63 eV, where 0.5 was allowed and predicting no change gives 1.03", "least_change_taken_as_resolved": "0.65 eV"}}, "failed": {"barrier for electrons": "an error in a change of 1.63 eV, against a bar of 0.50 and 1.60 for predicting no change"}}, "known_limit": "Against 12 measured cases on GaN and SiC, ten of this method's conduction edges were within about 0.8 eV, as often high as low. MgO's was about 3 eV too low, and that of an oxide of Al and Ti 1.5 eV too high. So a change in the barrier for electrons between insulators was no better than predicting none. Where our DFT code holds a lanthanide's 4f shell in the core, it uses pslibrary's PAW files with an added f projector. That projector was set by agreement with VASP, so a repeat in VASP isn't wholly independent.", "caveats": ["The learned potential treated Ho as Y. DFT has Ho with its 4f shell in the core, so the edges leave out any 4f levels.", "By our own rule, a cell is partly crystallised if its cations' strongest Bragg peak is over half a perfect crystal's. Glassy ones have 0.15 to 0.4 of it, and some lie between.", "The hybrid's gaps of these glasses can miss those of real films by about 2 eV either way. Silica's is 9.9 eV against a measured 8.9 (Afanas'ev and Stesmans, 2000), and MgO's barriers on GaN are 2.3 eV for holes and 0.1 for electrons, against a measured 1.2 and 2.8 (Supardan and colleagues, 2019)."], "quench_ps": 13.8, "partly_crystallised": false, "strongest_bragg_peak_of_the_cations": 0.36, "barriers_ev": {"electrons": 0.515, "holes": 0.616}, "r2scan_gap_at_one_k_point_ev": 0.068, "largest_force_left_ev_angstrom": 0.479, "structure_from_learned_potential": {"lattice_angstrom": [[9.567, 5.524, 0.0], [-9.567, 5.524, 0.0], [0.0, 0.0, 46.659]], "sites_fractional": [["Ga", 0.0, 0.4978, 0.6044], ["Ga", 0.1627, 0.8355, 0.6035], ["Ga", 0.002, 0.0054, 0.5986], ["Ga", 0.1692, 0.334, 0.5987], ["Ga", 0.3276, 0.671, 0.5989], ["Ga", 0.3331, 0.1688, 0.6011], ["Ga", 0.5013, 0.5035, 0.6036], ["Ga", 0.6754, 0.8365, 0.6026], ["Ga", 0.5005, 0.999, 0.5911], ["Ga", 0.6615, 0.3333, 0.6069], ["Ga", 0.8331, 0.6627, 0.6019], ["Ga", 0.8286, 0.168, 0.6003], ["N", 0.1582, 0.6688, 0.5877], ["N", 0.3306, 0.9984, 0.5879], ["N", 0.1702, 0.1681, 0.5857], ["N", 0.3365, 0.5064, 0.5875], ["N", 0.506, 0.8336, 0.5866], ["N", 0.4996, 0.3364, 0.589], ["N", 0.6671, 0.6673, 0.5882], ["N", 0.8335, 0.0025, 0.587], ["N", 0.6631, 0.1716, 0.5865], ["N", 0.8307, 0.492, 0.5891], ["N", 0.9995, 0.8351, 0.5879], ["N", 0.9991, 0.3326, 0.5875], ["Ga", 0.1638, 0.6664, 0.5459], ["Ga", 0.3299, 0.9995, 0.5448], ["Ga", 0.1672, 0.167, 0.5446], ["Ga", 0.3349, 0.5007, 0.5457], ["Ga", 0.5014, 0.8309, 0.5444], ["Ga", 0.5013, 0.3346, 0.5468], ["Ga", 0.6667, 0.6662, 0.5463], ["Ga", 0.8328, 0.9999, 0.5454], ["Ga", 0.669, 0.1708, 0.5446], ["Ga", 0.8329, 0.498, 0.5471], ["Ga", 0.9995, 0.8326, 0.5459], ["Ga", 0.0001, 0.3342, 0.5458], ["N", 0.0, 0.5, 0.5319], ["N", 0.1667, 0.8333, 0.5319], ["N", 0.0, 0.0, 0.5319], ["N", 0.1667, 0.3333, 0.5319], ["N", 0.3333, 0.6667, 0.5319], ["N", 0.3333, 0.1667, 0.5319], ["N", 0.5, 0.5, 0.5319], ["N", 0.6667, 0.8333, 0.5319], ["N", 0.5, 0.0, 0.5319], ["N", 0.6667, 0.3333, 0.5319], ["N", 0.8333, 0.6667, 0.5319], ["N", 0.8333, 0.1667, 0.5319], ["Ga", 0.0, 0.5, 0.49], ["Ga", 0.1667, 0.8333, 0.49], ["Ga", 0.0, 0.0, 0.49], ["Ga", 0.1667, 0.3333, 0.49], ["Ga", 0.3333, 0.6667, 0.49], ["Ga", 0.3333, 0.1667, 0.49], ["Ga", 0.5, 0.5, 0.49], ["Ga", 0.6667, 0.8333, 0.49], ["Ga", 0.5, 0.0, 0.49], ["Ga", 0.6667, 0.3333, 0.49], ["Ga", 0.8333, 0.6667, 0.49], ["Ga", 0.8333, 0.1667, 0.49], ["N", 0.1667, 0.6667, 0.4763], ["N", 0.3333, 1.0, 0.4763], ["N", 0.1667, 0.1667, 0.4763], ["N", 0.3333, 0.5, 0.4763], ["N", 0.5, 0.8333, 0.4763], ["N", 0.5, 0.3333, 0.4763], ["N", 0.6667, 0.6667, 0.4763], ["N", 0.8333, 1.0, 0.4763], ["N", 0.6667, 0.1667, 0.4763], ["N", 0.8333, 0.5, 0.4763], ["N", 0.0, 0.8333, 0.4763], ["N", 1.0, 0.3333, 0.4763], ["Ga", 0.1667, 0.6667, 0.4343], ["Ga", 0.3333, 1.0, 0.4343], ["Ga", 0.1667, 0.1667, 0.4343], ["Ga", 0.3333, 0.5, 0.4343], ["Ga", 0.5, 0.8333, 0.4343], ["Ga", 0.5, 0.3333, 0.4343], ["Ga", 0.6667, 0.6667, 0.4343], ["Ga", 0.8333, 1.0, 0.4343], ["Ga", 0.6667, 0.1667, 0.4343], ["Ga", 0.8333, 0.5, 0.4343], ["Ga", 0.0, 0.8333, 0.4343], ["Ga", 1.0, 0.3333, 0.4343], ["N", 0.0, 0.5, 0.4206], ["N", 0.1667, 0.8333, 0.4206], ["N", 0.0, 0.0, 0.4206], ["N", 0.1667, 0.3333, 0.4206], ["N", 0.3333, 0.6667, 0.4206], ["N", 0.3333, 0.1667, 0.4206], ["N", 0.5, 0.5, 0.4206], ["N", 0.6667, 0.8333, 0.4206], ["N", 0.5, 0.0, 0.4206], ["N", 0.6667, 0.3333, 0.4206], ["N", 0.8333, 0.6667, 0.4206], ["N", 0.8333, 0.1667, 0.4206], ["Ga", 0.0, 0.5, 0.3787], ["Ga", 0.1667, 0.8333, 0.3787], ["Ga", 0.0, 0.0, 0.3787], ["Ga", 0.1667, 0.3333, 0.3787], ["Ga", 0.3333, 0.6667, 0.3787], ["Ga", 0.3333, 0.1667, 0.3787], ["Ga", 0.5, 0.5, 0.3787], ["Ga", 0.6667, 0.8333, 0.3787], ["Ga", 0.5, 0.0, 0.3787], ["Ga", 0.6667, 0.3333, 0.3787], ["Ga", 0.8333, 0.6667, 0.3787], ["Ga", 0.8333, 0.1667, 0.3787], ["N", 0.1667, 0.6667, 0.365], ["N", 0.3333, 1.0, 0.365], ["N", 0.1667, 0.1667, 0.365], ["N", 0.3333, 0.5, 0.365], ["N", 0.5, 0.8333, 0.365], ["N", 0.5, 0.3333, 0.365], ["N", 0.6667, 0.6667, 0.365], ["N", 0.8333, 1.0, 0.365], ["N", 0.6667, 0.1667, 0.365], ["N", 0.8333, 0.5, 0.365], ["N", 0.0, 0.8333, 0.365], ["N", 1.0, 0.3333, 0.365], ["H", 0.3333, 1.0, 0.3431], ["H", 0.1667, 0.1667, 0.3431], ["H", 0.3333, 0.5, 0.3431], ["H", 0.5, 0.8333, 0.3431], ["H", 0.6667, 0.6667, 0.3431], ["H", 0.6667, 0.1667, 0.3431], ["H", 0.8333, 0.5, 0.3431], ["H", 0.0, 0.8333, 0.3431], ["H", 1.0, 0.3333, 0.3431], ["Ga", 0.9988, 0.4956, 0.0028], ["Ga", 0.1789, 0.8334, 0.9987], ["Ga", 0.0019, 0.9925, 0.9999], ["Ga", 0.1651, 0.3338, 0.9998], ["Ga", 0.3328, 0.6726, 0.9956], ["Ga", 0.3336, 0.1704, 0.0001], ["Ga", 0.5019, 0.5046, 0.0075], ["Ga", 0.6651, 0.8309, 0.9985], ["Ga", 0.4859, 0.9931, 0.0006], ["Ga", 0.6697, 0.3334, 0.9995], ["Ga", 0.8393, 0.6625, 0.9997], ["Ga", 0.828, 0.1612, 0.0009], ["N", 0.1662, 0.6638, 0.0136], ["N", 0.331, 0.0059, 0.0149], ["N", 0.1654, 0.1665, 0.0127], ["N", 0.3332, 0.5045, 0.0121], ["N", 0.4969, 0.8319, 0.0132], ["N", 0.5022, 0.3356, 0.0129], ["N", 0.6738, 0.6675, 0.0135], ["N", 0.8356, 0.9962, 0.0132], ["N", 0.6598, 0.1628, 0.0127], ["N", 0.8321, 0.4968, 0.0144], ["N", 0.0051, 0.8285, 0.0125], ["N", 0.9968, 0.3275, 0.0143], ["Ga", 0.1675, 0.6672, 0.0557], ["Ga", 0.3328, 0.0002, 0.0566], ["Ga", 0.1661, 0.1663, 0.0555], ["Ga", 0.3312, 0.5015, 0.0561], ["Ga", 0.4992, 0.8328, 0.0554], ["Ga", 0.5003, 0.3318, 0.0566], ["Ga", 0.6698, 0.6692, 0.0565], ["Ga", 0.8339, 0.9994, 0.0555], ["Ga", 0.6655, 0.1656, 0.0558], ["Ga", 0.8332, 0.4999, 0.0563], ["Ga", 0.0015, 0.8329, 0.0555], ["Ga", 0.9993, 0.3322, 0.0563], ["N", 0.0, 0.5, 0.0694], ["N", 0.1667, 0.8333, 0.0694], ["N", 0.0, 0.0, 0.0694], ["N", 0.1667, 0.3333, 0.0694], ["N", 0.3333, 0.6667, 0.0694], ["N", 0.3333, 0.1667, 0.0694], ["N", 0.5, 0.5, 0.0694], ["N", 0.6667, 0.8333, 0.0694], ["N", 0.5, 0.0, 0.0694], ["N", 0.6667, 0.3333, 0.0694], ["N", 0.8333, 0.6667, 0.0694], ["N", 0.8333, 0.1667, 0.0694], ["Ga", 0.0, 0.5, 0.1113], ["Ga", 0.1667, 0.8333, 0.1113], ["Ga", 0.0, 0.0, 0.1113], ["Ga", 0.1667, 0.3333, 0.1113], ["Ga", 0.3333, 0.6667, 0.1113], ["Ga", 0.3333, 0.1667, 0.1113], ["Ga", 0.5, 0.5, 0.1113], ["Ga", 0.6667, 0.8333, 0.1113], ["Ga", 0.5, 0.0, 0.1113], ["Ga", 0.6667, 0.3333, 0.1113], ["Ga", 0.8333, 0.6667, 0.1113], ["Ga", 0.8333, 0.1667, 0.1113], ["N", 0.1667, 0.6667, 0.125], ["N", 0.3333, 1.0, 0.125], ["N", 0.1667, 0.1667, 0.125], ["N", 0.3333, 0.5, 0.125], ["N", 0.5, 0.8333, 0.125], ["N", 0.5, 0.3333, 0.125], ["N", 0.6667, 0.6667, 0.125], ["N", 0.8333, 1.0, 0.125], ["N", 0.6667, 0.1667, 0.125], ["N", 0.8333, 0.5, 0.125], ["N", 0.0, 0.8333, 0.125], ["N", 1.0, 0.3333, 0.125], ["Ga", 0.1667, 0.6667, 0.167], ["Ga", 0.3333, 1.0, 0.167], ["Ga", 0.1667, 0.1667, 0.167], ["Ga", 0.3333, 0.5, 0.167], ["Ga", 0.5, 0.8333, 0.167], ["Ga", 0.5, 0.3333, 0.167], ["Ga", 0.6667, 0.6667, 0.167], ["Ga", 0.8333, 1.0, 0.167], ["Ga", 0.6667, 0.1667, 0.167], ["Ga", 0.8333, 0.5, 0.167], ["Ga", 0.0, 0.8333, 0.167], ["Ga", 1.0, 0.3333, 0.167], ["N", 0.0, 0.5, 0.1807], ["N", 0.1667, 0.8333, 0.1807], ["N", 0.0, 0.0, 0.1807], ["N", 0.1667, 0.3333, 0.1807], ["N", 0.3333, 0.6667, 0.1807], ["N", 0.3333, 0.1667, 0.1807], ["N", 0.5, 0.5, 0.1807], ["N", 0.6667, 0.8333, 0.1807], ["N", 0.5, 0.0, 0.1807], ["N", 0.6667, 0.3333, 0.1807], ["N", 0.8333, 0.6667, 0.1807], ["N", 0.8333, 0.1667, 0.1807], ["Ga", 0.0, 0.5, 0.2226], ["Ga", 0.1667, 0.8333, 0.2226], ["Ga", 0.0, 0.0, 0.2226], ["Ga", 0.1667, 0.3333, 0.2226], ["Ga", 0.3333, 0.6667, 0.2226], ["Ga", 0.3333, 0.1667, 0.2226], ["Ga", 0.5, 0.5, 0.2226], ["Ga", 0.6667, 0.8333, 0.2226], ["Ga", 0.5, 0.0, 0.2226], ["Ga", 0.6667, 0.3333, 0.2226], ["Ga", 0.8333, 0.6667, 0.2226], ["Ga", 0.8333, 0.1667, 0.2226], ["N", 0.1667, 0.6667, 0.2364], ["N", 0.3333, 1.0, 0.2364], ["N", 0.1667, 0.1667, 0.2364], ["N", 0.3333, 0.5, 0.2364], ["N", 0.5, 0.8333, 0.2364], ["N", 0.5, 0.3333, 0.2364], ["N", 0.6667, 0.6667, 0.2364], ["N", 0.8333, 1.0, 0.2364], ["N", 0.6667, 0.1667, 0.2364], ["N", 0.8333, 0.5, 0.2364], ["N", 0.0, 0.8333, 0.2364], ["N", 1.0, 0.3333, 0.2364], ["H", 0.3333, 1.0, 0.2582], ["H", 0.1667, 0.1667, 0.2582], ["H", 0.3333, 0.5, 0.2582], ["H", 0.5, 0.8333, 0.2582], ["H", 0.6667, 0.6667, 0.2582], ["H", 0.6667, 0.1667, 0.2582], ["H", 0.8333, 0.5, 0.2582], ["H", 0.0, 0.8333, 0.2582], ["H", 1.0, 0.3333, 0.2582], ["O", 0.0213, 0.0429, 0.6381], ["N", 0.184, 0.3243, 0.7978], ["O", 0.9805, 0.2686, 0.6848], ["O", 0.1957, 0.3344, 0.6375], ["O", 0.0518, 0.2952, 0.905], ["N", 0.5047, 0.4034, 0.8431], ["Ti", 0.1215, 0.3992, 0.6623], ["Ho", 0.5212, 0.3585, 0.933], ["N", 0.3499, 0.1516, 0.7536], ["Ho", 0.5478, 0.0684, 0.6617], ["O", 0.3319, 0.7219, 0.6359], ["N", 0.2991, 0.8504, 0.96], ["Ho", 0.1539, 0.51, 0.9353], ["O", 0.6483, 0.088, 0.7469], ["N", 0.6506, 0.8137, 0.9592], ["N", 0.8954, 0.8585, 0.8146], ["O", 0.4341, 0.906, 0.8002], ["Ho", 0.938, 0.5582, 0.8668], ["O", 0.5986, 0.712, 0.701], ["Ho", 0.7552, 0.01, 0.8704], ["Ti", 0.7084, 0.801, 0.8217], ["O", 0.262, 0.5453, 0.6827], ["O", 0.5633, 0.2032, 0.7893], ["Ho", 0.7824, 0.7732, 0.9322], ["Ti", 0.3787, 0.2256, 0.8589], ["Ho", 0.659, 0.0795, 0.7919], ["O", 0.6845, 0.3589, 0.9592], ["Ti", 0.9632, 0.9192, 0.7281], ["O", 0.6887, 0.8414, 0.6429], ["N", 0.2971, 0.7228, 0.9558], ["Ho", 0.9901, 0.0995, 0.8045], ["O", 0.6697, 0.7825, 0.861], ["O", 0.4467, 0.8602, 0.6829], ["Ti", 0.1876, 0.7141, 0.8194], ["O", 0.5123, 0.1656, 0.8472], ["O", 0.2779, 0.3457, 0.8692], ["O", 0.024, 0.0588, 0.7579], ["N", 0.2188, 0.1374, 0.6946], ["O", 0.9645, 0.8988, 0.6854], ["Ti", 0.2952, 0.0609, 0.7193], ["Ti", 0.6288, 0.2331, 0.8804], ["Ho", 0.6063, 0.6153, 0.748], ["O", 0.8857, 0.7263, 0.8872], ["O", 0.7195, 0.4114, 0.9034], ["O", 0.8049, 0.9756, 0.913], ["Ti", 0.1558, 0.7426, 0.7521], ["O", 0.0208, 0.9763, 0.9584], ["Ho", 0.6614, 0.5854, 0.8736], ["O", 0.4728, 0.1466, 0.6999], ["O", 0.6584, 0.4806, 0.711], ["O", 0.0196, 0.5536, 0.8179], ["O", 0.3166, 0.1482, 0.6407], ["O", 0.8003, 0.5855, 0.8353], ["Ho", 0.1801, 0.706, 0.6702], ["Ho", 0.6249, 0.9734, 0.9408], ["O", 0.5931, 0.5689, 0.9176], ["O", 0.8334, 0.9893, 0.7166], ["Ho", 0.6564, 0.3751, 0.8192], ["Ho", 0.8973, 0.6799, 0.7919], ["O", 0.1562, 0.3408, 0.9601], ["Ho", 0.5902, 0.2663, 0.7431], ["O", 0.4973, 0.7558, 0.7513], ["Ti", 0.8443, 0.5514, 0.727], ["O", 0.1656, 0.8698, 0.6447], ["N", 0.2288, 0.0979, 0.8361], ["O", 0.1238, 0.069, 0.9009], ["O", 0.1031, 0.3764, 0.7408], ["Ho", 0.3528, 0.4685, 0.8266], ["O", 0.859, 0.6472, 0.9575], ["Ti", 0.8573, 0.4973, 0.9391], ["O", 0.0024, 0.5497, 0.9115], ["Ti", 0.142, 0.0201, 0.6613], ["O", 0.1498, 0.826, 0.7914], ["N", 0.5537, 0.6666, 0.7995], ["O", 0.1321, 0.7692, 0.8519], ["Ti", 0.1133, 0.2097, 0.8809], ["N", 0.6282, 0.2994, 0.6472], ["O", 0.8112, 0.3621, 0.7234], ["Ho", 0.7769, 0.6869, 0.678], ["O", 0.7782, 0.3236, 0.8546], ["O", 0.8845, 0.2128, 0.7826], ["O", 0.7816, 0.1475, 0.638], ["O", 0.7364, 0.9823, 0.8215], ["O", 0.4453, 0.2093, 0.8977], ["Ho", 0.4568, 0.3193, 0.6703], ["N", 0.8485, 0.7366, 0.7391], ["Ho", 0.9826, 0.1428, 0.941], ["Ho", 0.4777, 0.6873, 0.6617], ["O", 0.9744, 0.4693, 0.9626], ["O", 0.5067, 0.5121, 0.6441], ["O", 0.3475, 0.1797, 0.9595], ["O", 0.1365, 0.8925, 0.7316], ["O", 0.4002, 0.4568, 0.737], ["Ho", 0.2943, 0.5749, 0.7292], ["O", 0.2166, 0.7194, 0.7177], ["O", 0.3089, 0.6468, 0.8267], ["O", 0.7044, 0.4851, 0.7718], ["O", 0.8079, 0.1424, 0.961], ["N", 0.0317, 0.4867, 0.645], ["Ho", 0.8826, 0.2047, 0.731], ["O", 0.7103, 0.1112, 0.6901], ["O", 0.9732, 0.1006, 0.8552], ["N", 0.2436, 0.654, 0.7731], ["O", 0.9841, 0.5892, 0.7572], ["O", 0.8398, 0.6497, 0.6398], ["Ho", 0.335, 0.053, 0.7988], ["Ho", 0.2268, 0.2668, 0.7535], ["Ho", 0.2132, 0.9966, 0.9374], ["O", 0.6325, 0.0832, 0.8951], ["Ho", 0.0328, 0.9047, 0.8567], ["O", 0.9312, 0.602, 0.693], ["Ho", 0.856, 0.041, 0.6675], ["Ho", 0.062, 0.4279, 0.7846], ["Ti", 0.4269, 0.7404, 0.789], ["Ho", 0.5986, 0.9117, 0.7173], ["Ho", 0.8283, 0.3624, 0.6723]]}, "structure_after_r2scan": {"lattice_angstrom": [[9.567, 5.524, 0.0], [-9.567, 5.524, 0.0], [0.0, 0.0, 46.659]], "sites_fractional": [["Ga", 0.9993, 0.4958, 0.6048], ["Ga", 0.1642, 0.8361, 0.6038], ["Ga", 0.0009, 0.0044, 0.5991], ["Ga", 0.1709, 0.3344, 0.5995], ["Ga", 0.3281, 0.6728, 0.5994], ["Ga", 0.3313, 0.1661, 0.6021], ["Ga", 0.5031, 0.5034, 0.6039], ["Ga", 0.6714, 0.835, 0.6026], ["Ga", 0.5035, 0.0001, 0.5964], ["Ga", 0.6585, 0.3273, 0.6069], ["Ga", 0.8337, 0.6632, 0.6017], ["Ga", 0.837, 0.1724, 0.5998], ["N", 0.158, 0.6686, 0.5881], ["N", 0.332, 0.9988, 0.5883], ["N", 0.1697, 0.1675, 0.5863], ["N", 0.3381, 0.5071, 0.5884], ["N", 0.5046, 0.8333, 0.5867], ["N", 0.4977, 0.3345, 0.5895], ["N", 0.6671, 0.6673, 0.5883], ["N", 0.8327, 0.0013, 0.5874], ["N", 0.6679, 0.1706, 0.5871], ["N", 0.8295, 0.4911, 0.5897], ["N", 0.0012, 0.8359, 0.5881], ["N", 0.0057, 0.3371, 0.5868], ["Ga", 0.1636, 0.6663, 0.5462], ["Ga", 0.3315, 0.9995, 0.5456], ["Ga", 0.1674, 0.167, 0.5451], ["Ga", 0.3351, 0.5011, 0.5461], ["Ga", 0.5013, 0.8327, 0.5449], ["Ga", 0.5007, 0.3342, 0.5469], ["Ga", 0.6665, 0.6664, 0.5464], ["Ga", 0.8327, 0.9999, 0.5456], ["Ga", 0.668, 0.1692, 0.5454], ["Ga", 0.8328, 0.4975, 0.5474], ["Ga", 0.0002, 0.833, 0.5461], ["Ga", 0.0012, 0.3351, 0.5456], ["N", 0.0, 0.5, 0.5319], ["N", 0.1667, 0.8333, 0.5319], ["N", 0.0, 0.0, 0.5319], ["N", 0.1667, 0.3333, 0.5319], ["N", 0.3333, 0.6667, 0.5319], ["N", 0.3333, 0.1667, 0.5319], ["N", 0.5, 0.5, 0.5319], ["N", 0.6667, 0.8333, 0.5319], ["N", 0.5, 0.0, 0.5319], ["N", 0.6667, 0.3333, 0.5319], ["N", 0.8333, 0.6667, 0.5319], ["N", 0.8333, 0.1667, 0.5319], ["Ga", 0.0, 0.5, 0.49], ["Ga", 0.1667, 0.8333, 0.49], ["Ga", 0.0, 0.0, 0.49], ["Ga", 0.1667, 0.3333, 0.49], ["Ga", 0.3333, 0.6667, 0.49], ["Ga", 0.3333, 0.1667, 0.49], ["Ga", 0.5, 0.5, 0.49], ["Ga", 0.6667, 0.8333, 0.49], ["Ga", 0.5, 0.0, 0.49], ["Ga", 0.6667, 0.3333, 0.49], ["Ga", 0.8333, 0.6667, 0.49], ["Ga", 0.8333, 0.1667, 0.49], ["N", 0.1667, 0.6667, 0.4763], ["N", 0.3333, 1.0, 0.4763], ["N", 0.1667, 0.1667, 0.4763], ["N", 0.3333, 0.5, 0.4763], ["N", 0.5, 0.8333, 0.4763], ["N", 0.5, 0.3333, 0.4763], ["N", 0.6667, 0.6667, 0.4763], ["N", 0.8333, 1.0, 0.4763], ["N", 0.6667, 0.1667, 0.4763], ["N", 0.8333, 0.5, 0.4763], ["N", 0.0, 0.8333, 0.4763], ["N", 1.0, 0.3333, 0.4763], ["Ga", 0.1667, 0.6667, 0.4343], ["Ga", 0.3333, 1.0, 0.4343], ["Ga", 0.1667, 0.1667, 0.4343], ["Ga", 0.3333, 0.5, 0.4343], ["Ga", 0.5, 0.8333, 0.4343], ["Ga", 0.5, 0.3333, 0.4343], ["Ga", 0.6667, 0.6667, 0.4343], ["Ga", 0.8333, 1.0, 0.4343], ["Ga", 0.6667, 0.1667, 0.4343], ["Ga", 0.8333, 0.5, 0.4343], ["Ga", 0.0, 0.8333, 0.4343], ["Ga", 1.0, 0.3333, 0.4343], ["N", 0.0, 0.5, 0.4206], ["N", 0.1667, 0.8333, 0.4206], ["N", 0.0, 0.0, 0.4206], ["N", 0.1667, 0.3333, 0.4206], ["N", 0.3333, 0.6667, 0.4206], ["N", 0.3333, 0.1667, 0.4206], ["N", 0.5, 0.5, 0.4206], ["N", 0.6667, 0.8333, 0.4206], ["N", 0.5, 0.0, 0.4206], ["N", 0.6667, 0.3333, 0.4206], ["N", 0.8333, 0.6667, 0.4206], ["N", 0.8333, 0.1667, 0.4206], ["Ga", 0.0, 0.5, 0.3787], ["Ga", 0.1667, 0.8333, 0.3787], ["Ga", 0.0, 0.0, 0.3787], ["Ga", 0.1667, 0.3333, 0.3787], ["Ga", 0.3333, 0.6667, 0.3787], ["Ga", 0.3333, 0.1667, 0.3787], ["Ga", 0.5, 0.5, 0.3787], ["Ga", 0.6667, 0.8333, 0.3787], ["Ga", 0.5, 0.0, 0.3787], ["Ga", 0.6667, 0.3333, 0.3787], ["Ga", 0.8333, 0.6667, 0.3787], ["Ga", 0.8333, 0.1667, 0.3787], ["N", 0.1667, 0.6667, 0.365], ["N", 0.3333, 1.0, 0.365], ["N", 0.1667, 0.1667, 0.365], ["N", 0.3333, 0.5, 0.365], ["N", 0.5, 0.8333, 0.365], ["N", 0.5, 0.3333, 0.365], ["N", 0.6667, 0.6667, 0.365], ["N", 0.8333, 1.0, 0.365], ["N", 0.6667, 0.1667, 0.365], ["N", 0.8333, 0.5, 0.365], ["N", 0.0, 0.8333, 0.365], ["N", 1.0, 0.3333, 0.365], ["H", 0.3333, 1.0, 0.3431], ["H", 0.1667, 0.1667, 0.3431], ["H", 0.3333, 0.5, 0.3431], ["H", 0.5, 0.8333, 0.3431], ["H", 0.6667, 0.6667, 0.3431], ["H", 0.6667, 0.1667, 0.3431], ["H", 0.8333, 0.5, 0.3431], ["H", 0.0, 0.8333, 0.3431], ["H", 1.0, 0.3333, 0.3431], ["Ga", 0.9965, 0.4952, 0.0031], ["Ga", 0.1758, 0.8315, 0.0005], ["Ga", 0.0025, 0.9928, 0.0003], ["Ga", 0.1677, 0.3357, 0.9998], ["Ga", 0.3286, 0.6672, 0.998], ["Ga", 0.3368, 0.1723, 0.9999], ["Ga", 0.5014, 0.5013, 0.9926], ["Ga", 0.6612, 0.8287, 0.9982], ["Ga", 0.4934, 0.9983, 0.9976], ["Ga", 0.6663, 0.3326, 0.9997], ["Ga", 0.8323, 0.6619, 0.9998], ["Ga", 0.8332, 0.1641, 0.0009], ["N", 0.1633, 0.6626, 0.0147], ["N", 0.3328, 0.0038, 0.014], ["N", 0.166, 0.166, 0.0128], ["N", 0.333, 0.5032, 0.0123], ["N", 0.4943, 0.8322, 0.0132], ["N", 0.5021, 0.3331, 0.0135], ["N", 0.6695, 0.6669, 0.0129], ["N", 0.8356, 0.9965, 0.0131], ["N", 0.6659, 0.1655, 0.013], ["N", 0.8312, 0.4978, 0.0143], ["N", 0.0031, 0.8271, 0.0128], ["N", 0.9988, 0.33, 0.0145], ["Ga", 0.1673, 0.6667, 0.0561], ["Ga", 0.334, 0.0013, 0.0557], ["Ga", 0.1668, 0.1668, 0.0553], ["Ga", 0.3346, 0.5014, 0.0545], ["Ga", 0.499, 0.8334, 0.055], ["Ga", 0.5003, 0.3344, 0.055], ["Ga", 0.6659, 0.6659, 0.0546], ["Ga", 0.8331, 0.9987, 0.0551], ["Ga", 0.6657, 0.1663, 0.0552], ["Ga", 0.8323, 0.4999, 0.0561], ["Ga", 0.0001, 0.8319, 0.0554], ["Ga", 0.0002, 0.3324, 0.0561], ["N", 0.0, 0.5, 0.0694], ["N", 0.1667, 0.8333, 0.0694], ["N", 0.0, 0.0, 0.0694], ["N", 0.1667, 0.3333, 0.0694], ["N", 0.3333, 0.6667, 0.0694], ["N", 0.3333, 0.1667, 0.0694], ["N", 0.5, 0.5, 0.0694], ["N", 0.6667, 0.8333, 0.0694], ["N", 0.5, 0.0, 0.0694], ["N", 0.6667, 0.3333, 0.0694], ["N", 0.8333, 0.6667, 0.0694], ["N", 0.8333, 0.1667, 0.0694], ["Ga", 0.0, 0.5, 0.1113], ["Ga", 0.1667, 0.8333, 0.1113], ["Ga", 0.0, 0.0, 0.1113], ["Ga", 0.1667, 0.3333, 0.1113], ["Ga", 0.3333, 0.6667, 0.1113], ["Ga", 0.3333, 0.1667, 0.1113], ["Ga", 0.5, 0.5, 0.1113], ["Ga", 0.6667, 0.8333, 0.1113], ["Ga", 0.5, 0.0, 0.1113], ["Ga", 0.6667, 0.3333, 0.1113], ["Ga", 0.8333, 0.6667, 0.1113], ["Ga", 0.8333, 0.1667, 0.1113], ["N", 0.1667, 0.6667, 0.125], ["N", 0.3333, 1.0, 0.125], ["N", 0.1667, 0.1667, 0.125], ["N", 0.3333, 0.5, 0.125], ["N", 0.5, 0.8333, 0.125], ["N", 0.5, 0.3333, 0.125], ["N", 0.6667, 0.6667, 0.125], ["N", 0.8333, 1.0, 0.125], ["N", 0.6667, 0.1667, 0.125], ["N", 0.8333, 0.5, 0.125], ["N", 0.0, 0.8333, 0.125], ["N", 1.0, 0.3333, 0.125], ["Ga", 0.1667, 0.6667, 0.167], ["Ga", 0.3333, 1.0, 0.167], ["Ga", 0.1667, 0.1667, 0.167], ["Ga", 0.3333, 0.5, 0.167], ["Ga", 0.5, 0.8333, 0.167], ["Ga", 0.5, 0.3333, 0.167], ["Ga", 0.6667, 0.6667, 0.167], ["Ga", 0.8333, 1.0, 0.167], ["Ga", 0.6667, 0.1667, 0.167], ["Ga", 0.8333, 0.5, 0.167], ["Ga", 0.0, 0.8333, 0.167], ["Ga", 1.0, 0.3333, 0.167], ["N", 0.0, 0.5, 0.1807], ["N", 0.1667, 0.8333, 0.1807], ["N", 0.0, 0.0, 0.1807], ["N", 0.1667, 0.3333, 0.1807], ["N", 0.3333, 0.6667, 0.1807], ["N", 0.3333, 0.1667, 0.1807], ["N", 0.5, 0.5, 0.1807], ["N", 0.6667, 0.8333, 0.1807], ["N", 0.5, 0.0, 0.1807], ["N", 0.6667, 0.3333, 0.1807], ["N", 0.8333, 0.6667, 0.1807], ["N", 0.8333, 0.1667, 0.1807], ["Ga", 0.0, 0.5, 0.2226], ["Ga", 0.1667, 0.8333, 0.2226], ["Ga", 0.0, 0.0, 0.2226], ["Ga", 0.1667, 0.3333, 0.2226], ["Ga", 0.3333, 0.6667, 0.2226], ["Ga", 0.3333, 0.1667, 0.2226], ["Ga", 0.5, 0.5, 0.2226], ["Ga", 0.6667, 0.8333, 0.2226], ["Ga", 0.5, 0.0, 0.2226], ["Ga", 0.6667, 0.3333, 0.2226], ["Ga", 0.8333, 0.6667, 0.2226], ["Ga", 0.8333, 0.1667, 0.2226], ["N", 0.1667, 0.6667, 0.2364], ["N", 0.3333, 1.0, 0.2364], ["N", 0.1667, 0.1667, 0.2364], ["N", 0.3333, 0.5, 0.2364], ["N", 0.5, 0.8333, 0.2364], ["N", 0.5, 0.3333, 0.2364], ["N", 0.6667, 0.6667, 0.2364], ["N", 0.8333, 1.0, 0.2364], ["N", 0.6667, 0.1667, 0.2364], ["N", 0.8333, 0.5, 0.2364], ["N", 0.0, 0.8333, 0.2364], ["N", 1.0, 0.3333, 0.2364], ["H", 0.3333, 1.0, 0.2582], ["H", 0.1667, 0.1667, 0.2582], ["H", 0.3333, 0.5, 0.2582], ["H", 0.5, 0.8333, 0.2582], ["H", 0.6667, 0.6667, 0.2582], ["H", 0.6667, 0.1667, 0.2582], ["H", 0.8333, 0.5, 0.2582], ["H", 0.0, 0.8333, 0.2582], ["H", 1.0, 0.3333, 0.2582], ["O", 0.0139, 0.0354, 0.6388], ["N", 0.1731, 0.3178, 0.7983], ["O", 0.9711, 0.2575, 0.6878], ["O", 0.1959, 0.3318, 0.6385], ["O", 0.0509, 0.2944, 0.9042], ["N", 0.5002, 0.4022, 0.8421], ["Ti", 0.1049, 0.3834, 0.6623], ["Ho", 0.5187, 0.368, 0.9348], ["N", 0.3394, 0.1485, 0.7553], ["Ho", 0.4878, 0.0393, 0.6637], ["O", 0.3307, 0.7259, 0.6366], ["N", 0.2589, 0.8204, 0.9575], ["Ho", 0.1359, 0.495, 0.9346], ["O", 0.6421, 0.0837, 0.7451], ["N", 0.6492, 0.8305, 0.9588], ["N", 0.8874, 0.8567, 0.8139], ["O", 0.4262, 0.9007, 0.7995], ["Ho", 0.9301, 0.5598, 0.8668], ["O", 0.5863, 0.7047, 0.701], ["Ho", 0.7516, 0.0083, 0.8704], ["Ti", 0.701, 0.8016, 0.8213], ["O", 0.2501, 0.5318, 0.6821], ["O", 0.555, 0.1941, 0.7895], ["Ho", 0.7656, 0.7687, 0.9319], ["Ti", 0.3758, 0.2243, 0.8588], ["Ho", 0.6472, 0.0695, 0.7899], ["O", 0.684, 0.356, 0.9589], ["Ti", 0.9492, 0.9143, 0.7278], ["O", 0.6742, 0.8408, 0.6432], ["N", 0.2717, 0.7116, 0.9558], ["Ho", 0.9752, 0.0967, 0.8037], ["O", 0.6658, 0.7831, 0.8608], ["O", 0.415, 0.8392, 0.6866], ["Ti", 0.1722, 0.7048, 0.8187], ["O", 0.5099, 0.1673, 0.8477], ["O", 0.2726, 0.3444, 0.8673], ["O", 0.0072, 0.0624, 0.7568], ["N", 0.2022, 0.1285, 0.6963], ["O", 0.9512, 0.8889, 0.6857], ["Ti", 0.282, 0.0572, 0.7209], ["Ti", 0.6263, 0.2392, 0.8809], ["Ho", 0.5952, 0.6104, 0.747], ["O", 0.8806, 0.7238, 0.8857], ["O", 0.7116, 0.4153, 0.9036], ["O", 0.8094, 0.9785, 0.9122], ["Ti", 0.1361, 0.7305, 0.7515], ["O", 0.0285, 0.9772, 0.9595], ["Ho", 0.656, 0.5851, 0.8725], ["O", 0.46, 0.1431, 0.7014], ["O", 0.6431, 0.4736, 0.7126], ["O", 0.0054, 0.5464, 0.8174], ["O", 0.3118, 0.1413, 0.6423], ["O", 0.7917, 0.5837, 0.8345], ["Ho", 0.1644, 0.6899, 0.6698], ["Ho", 0.6488, 0.0054, 0.9402], ["O", 0.5901, 0.5752, 0.9156], ["O", 0.8202, 0.9855, 0.7155], ["Ho", 0.6508, 0.3695, 0.8191], ["Ho", 0.8812, 0.6717, 0.791], ["O", 0.1472, 0.337, 0.9602], ["Ho", 0.5794, 0.262, 0.7438], ["O", 0.4864, 0.7521, 0.7507], ["Ti", 0.8304, 0.5349, 0.7255], ["O", 0.1683, 0.8684, 0.6466], ["N", 0.2257, 0.0881, 0.8374], ["O", 0.1247, 0.0805, 0.903], ["O", 0.0966, 0.375, 0.7419], ["Ho", 0.3462, 0.4639, 0.8258], ["O", 0.848, 0.6465, 0.9568], ["Ti", 0.8499, 0.4964, 0.9391], ["O", 0.9895, 0.5356, 0.9105], ["Ti", 0.1295, 0.0102, 0.6626], ["O", 0.1369, 0.8193, 0.7916], ["N", 0.5454, 0.6676, 0.7997], ["O", 0.122, 0.7629, 0.8514], ["Ti", 0.1092, 0.2084, 0.8798], ["N", 0.6137, 0.2806, 0.6468], ["O", 0.7967, 0.3484, 0.722], ["Ho", 0.7653, 0.6773, 0.6776], ["O", 0.7734, 0.3319, 0.855], ["O", 0.8729, 0.2112, 0.7829], ["O", 0.8468, 0.1888, 0.6384], ["O", 0.731, 0.9834, 0.8211], ["O", 0.4434, 0.217, 0.8976], ["Ho", 0.4513, 0.3157, 0.6696], ["N", 0.8385, 0.7357, 0.7404], ["Ho", 0.9951, 0.1388, 0.9398], ["Ho", 0.4653, 0.6774, 0.6618], ["O", 0.9736, 0.4767, 0.963], ["O", 0.5091, 0.5113, 0.6452], ["O", 0.3446, 0.1785, 0.9591], ["O", 0.1275, 0.8871, 0.733], ["O", 0.3875, 0.4537, 0.7382], ["Ho", 0.2841, 0.572, 0.7282], ["O", 0.1749, 0.6868, 0.7171], ["O", 0.2948, 0.6366, 0.8254], ["O", 0.6868, 0.476, 0.7726], ["O", 0.8304, 0.1554, 0.9609], ["N", 0.0241, 0.4814, 0.6459], ["Ho", 0.8805, 0.1988, 0.7321], ["O", 0.6792, 0.0854, 0.6835], ["O", 0.9665, 0.0935, 0.8547], ["N", 0.2301, 0.6494, 0.7725], ["O", 0.964, 0.5782, 0.7576], ["O", 0.8398, 0.661, 0.6396], ["Ho", 0.3264, 0.0445, 0.7993], ["Ho", 0.2162, 0.2648, 0.7541], ["Ho", 0.2137, 0.9983, 0.9372], ["O", 0.6403, 0.0929, 0.8951], ["Ho", 0.022, 0.8981, 0.8546], ["O", 0.9103, 0.5936, 0.6921], ["Ho", 0.8435, 0.0325, 0.6666], ["Ho", 0.0543, 0.423, 0.7849], ["Ti", 0.4137, 0.734, 0.7884], ["Ho", 0.5896, 0.9053, 0.716], ["Ho", 0.8077, 0.3243, 0.6703]]}, "definitions": "The barrier for holes is the channel's valence edge less the insulator's, and that for electrons is the insulator's conduction edge less the channel's. By our own rule, the glass's valence edge passes over one filled level for every 20 anions, which in oxides usually puts it 0.2 to 0.7 eV under the highest, and with nitrogen can put it further. Its conduction edge passes over up to as many empty levels that are spread over fewer than ten atoms.", "run_times": ["r²SCAN and HSE06 on the channel's crystal in our DFT code (4 atoms): 11 s on 16 vCPUs (Intel Xeon).", "melt, quench and vibrations of the glass with PET-MAD, 6 runs (100 atoms): 1,833 to 1,997 s each on 4 vCPUs (AMD EPYC).", "r²SCAN relaxation of the glass in our DFT code, 6 runs (100 atoms): 248 to 917 s each on 16 vCPUs (AMD EPYC, Intel Xeon).", "levels of the glass in our DFT code, once with HSE06 and twice with dielectric-dependent PBE0, 6 runs (100 atoms): 270 to 608 s each on 16 vCPUs (AMD EPYC, Intel Xeon).", "melt and quench of the insulator on the channel with PET-MAD, 10 runs (284 atoms): 1,240 to 1,895 s each on 16 vCPUs (AMD EPYC).", "r²SCAN relaxation of the stack in our DFT code, 10 runs (374 atoms): 400 to 1,281 s each on 16 vCPUs (AMD EPYC, Intel Xeon)."]}